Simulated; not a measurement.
{"formula": "SrB12H12", "space_group": "P31c", "property": "elastic stiffness", "method": {"name": "r²SCAN, from the stresses under strains of about 1% with the atoms relaxed, at 0 K", "program": "dft", "known_error": "In our tests of r²SCAN on semiconductors and insulators without moments, the bulk modulus was typically 6% from the measured one (167 crystals), and the shear modulus 4%, mostly too high (57)."}, "notes": ["The constants are the independent ones, in Voigt's notation, with x along a and y in the plane of a and b.", "The first three moduli are a polycrystal's, as Hill's means of Reuss's and Voigt's bounds, and they give the sound speeds and the Debye temperature. The hydrostatic bulk modulus is a single crystal's, in the limit of zero pressure. The minimum conductivity is Cahill's estimate of what vibrations alone would carry in the same solid fully disordered, at high temperature, and isn't the crystal's.", "An elastically stable crystal can still have unstable vibrations.", "The remaining notes are on the crystal's structure and ground state.", "The gap in r²SCAN is typically 20 to 30% too narrow, by our tests."], "structure": {"cell": {"a": 7.039, "c": 11.436}, "sites": [["Sr", "2b", "1/3", "2/3", -0.0002], ["B", "6c", 0.0724, 0.4723, 0.3441], ["B", "6c", 0.137, 0.7327, 0.4003], ["B", "6c", 0.1721, 0.5451, 0.4888], ["B", "6c", 0.2128, 0.7084, 0.2552], ["H", "6c", 0.0005, 0.7801, 0.9217], ["H", "6c", 0.0614, 0.4585, 0.573], ["H", "6c", 0.1119, 0.4466, 0.8207], ["H", "6c", 0.1266, 0.7392, 0.1727]], "relaxed_in": "r²SCAN", "starting_structure": "a calculated one from the Materials Project"}, "values": {"bulk_modulus_GPa": 21.7, "shear_modulus_GPa": 12.2, "young_modulus_GPa": 30.8, "poisson_ratio": 0.26, "elastically_stable": true, "elastic_constants_GPa": {"C11": 36.9, "C12": 16.3, "C13": 11.2, "C33": 44.1, "C44": 12.7, "C15": -1.4}, "density_g_per_cm3": 1.55, "hydrostatic_bulk_modulus_GPa": 21.7, "bulk_modulus_bounds_GPa": [21.7, 21.7], "shear_modulus_bounds_GPa": [12.0, 12.4], "universal_anisotropy_index": 0.17, "bulk_over_shear_modulus": 1.78, "young_moduli_along_x_y_z_GPa": [28.4, 28.4, 39.4], "linear_compressibilities_along_x_y_z_per_TPa": [15.7, 15.7, 14.7], "longitudinal_sound_speed_km_per_s": 4.94, "transverse_sound_speed_km_per_s": 2.8, "mean_sound_speed_km_per_s": 3.12, "debye_temperature_K": 434, "minimum_lattice_thermal_conductivity_W_per_m_K": 1.3}, "ground_state": {"method": "r²SCAN", "program": "dft", "energy_above_hull_meV_per_atom": 0, "magnetic_order": "none"}, "run_times": {"this_property": ["r²SCAN relaxation in a fixed cell for the elastic constants, 5 runs (50 atoms, 48 k-points): from 14 s (2 steps) to 32 s (4 steps) on 16 vCPUs (AMD EPYC), summing to 2.2 min."]}}